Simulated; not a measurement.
{"formula": "C9H9CuNO2S", "space_group": "P-1", "property": "band gap", "method": {"name": "HSE06, without phonons or spin–orbit coupling", "program": "dft", "known_error": "In our tests on nine magnetic oxides of copper, HSE06's gap was always wider than the measured one, by 1.4 eV on average."}, "notes": ["Whether the gap is direct is judged in the zone of the magnetic cell, which is twice as large as the crystal's primitive cell and folds its bands.", "Excitations within a partly filled d shell can absorb light far below this gap.", "The remaining notes are on the crystal's structure and ground state.", "r²SCAN+rVV10 can choose the wrong magnetic order, or give one to a crystal that really has none."], "values": {"band_gap_eV": 2.64, "gap_type": "indirect", "least_direct_gap_eV": 2.71, "sizes_of_the_largest_moments_within_atomic_spheres_μB": {"Cu": 0.64}}, "structure": {"cell": {"a": 5.661, "b": 8.197, "c": 10.505, "alpha": 85.17, "beta": 75.03, "gamma": 70.07}, "sites": [["N", "2i", 0.0661, 0.0164, 0.2639], ["H", "2i", 0.0066, 0.317, 0.1956], ["H", "2i", 0.1094, 0.3811, 0.3243], ["H", "2i", 0.1387, 0.0147, 0.5529], ["H", "2i", 0.2762, 0.4066, 0.914], ["H", "2i", 0.3388, 0.6622, 0.497], ["H", "2i", 0.3983, 0.1598, 0.4798], ["H", "2i", 0.3974, 0.5449, 0.2749], ["H", "2i", 0.4294, 0.3589, 0.1118], ["H", "2i", 0.4368, 0.7936, 0.7735], ["Cu", "2i", 0.261, 0.9566, 0.0848], ["C", "2i", 0.0811, 0.057, 0.655], ["C", "2i", 0.1483, 0.2531, 0.808], ["C", "2i", 0.1512, 0.2781, 0.2537], ["C", "2i", 0.1914, 0.179, 0.6832], ["C", "2i", 0.3035, 0.3514, 0.8188], ["C", "2i", 0.3732, 0.2154, 0.5745], ["C", "2i", 0.4213, 0.2387, 0.1656], ["C", "2i", 0.4848, 0.381, 0.7115], ["C", "2i", 0.4805, 0.6856, 0.4127], ["O", "2i", 0.1222, 0.1325, 0.3339], ["O", "2i", 0.4747, 0.1034, 0.0793], ["S", "2i", 0.0836, 0.7645, 0.0527]], "relaxed_in": "r²SCAN+rVV10", "starting_structure": "a measured one from the Crystallography Open Database"}, "ground_state": {"method": "r²SCAN+rVV10", "program": "dft", "energy_above_hull_meV_per_atom": 309, "band_gap_eV": 1.39, "magnetic_order": "antiferromagnetic"}, "run_times": {"this_property": ["HSE06 single point with band energies (92 atoms, 8 k-points, bands at 5 k-points, spin-polarised): 89 s on 32 vCPUs (Intel Xeon)."]}}